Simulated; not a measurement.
{"formula": "RuAsTe", "space_group": "P2_1/c", "property": "dielectric response", "method": {"name": "r²SCAN perturbation theory, at 0 K", "program": "dft", "known_error": "In our tests against measurements, in r²SCAN, electronic permittivities over 5, in transition metals' compounds, were typically 16% too high (12 crystals), and static ones from 20 to 40 were 16% off (20, mostly measured at room temperature)."}, "notes": ["In our tests on crystals that have gaps under 1.5 eV and no Pb or Bi, the electronic permittivity was up to 40% off.", "The indices and the reflectance, at normal incidence, hold well below the gap and above the vibrations, and the polarisability is by Clausius and Mossotti's relation. A single permittivity is a mean over directions, and the single index and the reflectance follow from the mean electronic permittivity. The principal indices are listed lowest first, and the birefringence is their spread.", "Tensors have x along a and y in the plane of a and b, and a Born tensor is that of the atom at its site's listed position, with a row for each direction of the field.", "The listed frequencies are harmonic, at Γ and transverse, with each degenerate set given once. Stability away from Γ wasn't calculated.", "The values leave out spin–orbit coupling."], "caution": "Some of these results are doubtful; see the notes after them.", "values": {"static_permittivity": 25.6, "electronic_permittivity": 18.1, "ionic_permittivity": 7.54, "refractive_index": 4.25, "principal_refractive_indices": [4.008, 4.286, 4.448], "birefringence": 0.441, "reflectance_below_the_gap": 0.383, "electronic_polarisability_Å3_per_formula_unit": 12.1, "static_permittivity_tensor": [[24.9, 0, -2.0], [0, 27.7, 0], [-2.0, 0, 24.2]], "electronic_permittivity_tensor": [[17.4, 0, -1.1], [0, 19.8, 0], [-1.1, 0, 17.0]], "born_charges_e": [{"site": "Ru", "mean": -5.51, "tensor": [[-5.55, -0.53, 0.09], [-0.37, -5.35, 0.25], [0.28, 0.03, -5.62]]}, {"site": "As", "mean": 3.34, "tensor": [[3.53, -0.36, -0.4], [-0.47, 3.26, 0.24], [-0.11, 0.14, 3.22]]}, {"site": "Te", "mean": 2.17, "tensor": [[2.03, -0.02, 0.31], [0.1, 2.09, -0.18], [-0.17, 0.2, 2.4]]}], "infrared_active_frequencies_cm-1": [124, 131, 162, 180, 182, 195, 195, 202, 204, 211, 212, 227, 249, 289, 294], "permittivity_that_each_adds": [0.01, 0.47, 0.32, 0.49, 0.15, 0.26, 0.16, 0.73, 0.19, 0.11, 1.04, 0.0, 1.93, 1.06, 0.62], "other_optical_frequencies_cm-1": [101, 101, 131, 132, 156, 159, 174, 182, 190, 210, 215, 220, 226, 234, 242, 251, 277, 291], "highest_polar_longitudinal_frequency_cm-1": 317}, "structure": {"cell": {"a": 6.396, "b": 6.327, "c": 6.439, "beta": 113.39}, "sites": [["Ru", "4e", 0.215, 0.009, 0.2056], ["As", "4e", 0.1462, 0.1436, 0.8309], ["Te", "4e", 0.344, 0.6247, 0.134]], "relaxed_in": "r²SCAN", "starting_structure": "a calculated one from the Materials Project"}, "ground_state": {"method": "r²SCAN", "program": "dft", "energy_above_hull_meV_per_atom": 0, "magnetic_order": "none"}, "notes_on_the_results": {"notes": ["The k-mesh may be coarse for the vibrations. It wasn't refined further, since a small error in their forces would change the static permittivity by under 4%.", "The least direct gap is only 1.37 eV in r²SCAN, whose gaps are usually too narrow, so the electronic permittivity and the figures that follow from it may be too large. In our tests r²SCAN's ε∞ was 7% above measurement in GaAs, but 29% in Cu₂O, whose band edge has d states.", "Of the 7.54 that the ions add to the mean permittivity, 1.93 comes from the vibration at 249 cm⁻¹ (kinetic energy 52% Ru and 46% As), 1.06 from that at 289 cm⁻¹ (68% As and 32% Ru) and 1.04 from that at 212 cm⁻¹ (57% Ru and 41% As). The lowest vibration that adds 0.1 or more is at 131 cm⁻¹ (69% Te, 18% As and 12% Ru), and adds 0.47. The polar vibrations' mean frequency, weighted by what each adds and taken over inverse squares, is 211 cm⁻¹.", "The lowest optical vibration's kinetic energy is 57% Te, 30% As and 13% Ru, and the highest one's 60% As and 40% Ru.", "The structure's symmetry forbids piezoelectricity.", "The remaining notes are on the crystal's structure and ground state.", "Without spin–orbit coupling, a narrow gap in r²SCAN of a compound of Sb, Te, Hg or Tl can be too wide as well as too narrow."]}, "run_times": {"this_property": ["r²SCAN DFPT Γ-point phonons, permittivity and Born charges with their ground state (12 atoms, 96 k-points, further k-points of its own for the field's response): 6 s on one H100 GPU."]}}